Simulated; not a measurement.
{"series": "Selective deposition: each precursor, with no inhibitor, on two surfaces. The first is bare Ru(0001), and the second is aminated monoclinic HfO₂(001), with 3.8 bridging NH₂ and 3.8 bridging OH per nm²", "what_changes": "the precursor", "about": "These values are gathered from the members' own records, and the series may have further members that aren't given here. A pair of members is compared in the methods that have both. The methods disagree on it if two put it in opposite orders, each by more than any stated margin, and it's otherwise too close to tell if one is within that margin. Signs are counted likewise. A percentage is null where the mean size is within the margin. Agreement between methods doesn't show that they're right.", "quantities": [{"quantity": "log₁₀ of the precursor's uptake on the first surface over that on the second, at 250 °C", "methods_and_checks": ["Plane-wave PAW DFT, on periodic slabs. Learned potentials quenched any glass and proposed the poses and paths, and r²SCAN+rVV10 refined the lowest, so it gives the structures, bond lengths and charges. The other functionals' energies are single points on those structures, with hybrids only where the slab has a gap. A lower pose or path may exist, and only a few sorts of first reaction were searched. Rates are by transition-state theory, with the precursor at 10 Pa, and some vibrations only estimated. They can't exceed the collisions, so methods that reach that limit agree whatever their barriers. The precursor's uptake is how often an empty site gains it for at least a second. Where the bound molecule stays that long, every collision is assumed to count, less any that a calculated saddle before that state turns back. Otherwise it's the collisions times the chance of its likeliest reaction that leaves its central atom there. It has a range where a product can fall back or carry that atom off, or where the whole molecule, if it ignored its neighbours, would fill most sites but leaves within a second, as the further step that uses that state up takes a second or no time. Where r²SCAN+rVV10 has a by-product leave within that second, its calculated exit is the further step, and gives no range. A method that gives a member such a range has no value for it, so the tallies leave it out, and can overstate the agreement. An H that splits off on a metal is assumed not to return. rev-vdW-DF2 and optB88-vdW are close kin, so their agreement shows little. A star marks what is bound to the surface, and ·H a molecule or ligand that has taken up a hydrogen. This method's transition states missed our check against measurements: r²SCAN+rVV10 put 18 of 19, mostly of small molecules on silicon and metals, lower against the gas than experiments do, and was off by 0.38 eV on average (76% of their mean size, or 3.7 decades in a rate at 250 °C), and rev-vdW-DF2 by 0.30 eV (59%). A second check judged r²SCAN+rVV10's mean errors by pass marks that we fixed beforehand. Its measurements are mostly of small molecules, and its desorptions mostly of weakly bound ones, near 200 K. The 55 free-energy barriers to desorption from metals were 22% off, mostly too high, which passes, but is no better than guessing one value for all (rev-vdW-DF2 was 30% off, mostly too low, and misses). Without Au and Ag r²SCAN+rVV10's error is 32%, which would miss. The 31 on bare oxides and graphite were 18% off, which passes (rev-vdW-DF2 was 29% off, and misses). The 20 prefactors of desorption were 1.5 decades off, mostly too high, which only just passes, but is no better than guessing one value for all. The 16 free-energy barriers to a first reaction on metals were 26% off, mostly too low, which misses (rev-vdW-DF2 was 26% off, mostly too low, and misses). The 14 free-energy barriers to a layer's decomposition on metals were 51% off, mostly too high, which misses, and is no better than guessing one value for all (rev-vdW-DF2 was 50% off, and misses). The worst was four times too high, in a perfect layer that left its fragments no free site, and 3 more layers gave no value. The 10 chances that a precursor reacts at a collision were 4.2 decades off, too high in 8, which misses, and is no better than guessing one value for all (rev-vdW-DF2 was 4.0 decades off, too high in 8, and misses). About half of those references are our estimates from the dose that saturates a face, whereas the calculation is for its best site. The 12 chances that H₂ or CH₄ reacts at a collision with a metal were 1.6 decades off, too high in 12, which passes (rev-vdW-DF2 was 1.0 decades off, too high in 10, and passes). The 43 full layers' densities were 27% off, which misses. On metals the outcome was right for 42 of 43 molecules that react on heating, and 18 of 27 that leave whole, which misses. Another 5 of its slowest cases hadn't ended. No rate was checked for a precursor of Mo, Ru or Hf, on a native oxide, or for any precursor on a layer. Such calculations failed our test of whether they predict a measured selectivity. A kinetic rule, which we fixed beforehand, turned their energies into a call of growth on one surface, on the other, or with no selectivity. It was right for 22 of 50 published cases (44%), where always saying “no selectivity” is right for 25. Of the 25 selective cases it got 6 and had 3 backwards, and it called 9 of the other 25 selective. Where all the functionals agreed it was right for 19 of 38. On 24 further cases it got 11, as does that same guess. This tests the slabs, the energies and that rule together, and says nothing of any one energy's accuracy. The simpler comparisons of rates that are given here weren't tested themselves, and neither they nor the methods' agreement should be read as a forecast of whether or where a film grows. Each surface is one small, ideal patch, which is taken to stay as it is. A rate is that of the most reactive site that was found, however scarce, so a face with few such sites can seem as reactive as one with many. Steps, grain boundaries, dirt, later reactions, the precursor's decomposition in the gas and the growth of nuclei are left out, so a ratio of first steps' rates isn't a film's selectivity."], "members": [{"member": "Ru(EtCp)₂ [bis(ethylcyclopentadienyl)ruthenium]", "note": "By r²SCAN+rVV10, on Ru(0001) the precursor binds by 3.2 eV and stays, and is assumed to be taken up at every collision, which is an upper limit, as any barrier on its way in is left out. On Ru(0001) its bound state already has a bond far longer than in the gas, and so is partly reacted. On nitrided HfO₂ the precursor is taken up by reacting (O–H* + Ru(EtCp)₂ → O–Ru(EtCp)* + EtCpH), at under 10^-10 s⁻¹. On nitrided HfO₂ part of that reaction's way has no calculated top, so the rate may be too high. Its calculated uptake is at least tenfold faster on Ru(0001) by all 3 methods. Its binding on Ru(0001) has these doubts. The bound molecule comes within 2.3 Å of its periodic image, so its energy includes that contact. The bound molecule has a bond far longer than in the gas (Ru–C, by 114%), so it's only loosely called whole. Its binding, and the barriers that count from it, are those of a molecule that has already opened or partly come apart. Its binding on nitrided HfO₂ has these doubts. The bound molecule comes within 2.9 Å of its periodic image, so its energy includes that contact. Its reaction on nitrided HfO₂ has these doubts. A stretch of its way has no located saddle, and a higher one may lie there. On its path the molecule comes near its periodic image, so the values include that contact.", "r²SCAN+rVV10": 17.6, "rev-vdW-DF2": 19.3, "optB88-vdW": 15.5}, {"member": "Ru(dmbd)(CO)₃ [tricarbonyl(2,3-dimethylbutadiene)ruthenium]", "note": "By r²SCAN+rVV10, on Ru(0001) the precursor binds by 4.1 eV and stays, and is assumed to be taken up at every collision, which is an upper limit, as any barrier on its way in is left out. On nitrided HfO₂ the precursor is taken up by reacting (Ru(dmbd)(CO)₃ → Ru(dmbd)(CO)₂* + CO), at under 10^-10 s⁻¹. On nitrided HfO₂ that reaction may have an easier way than the one that is given, so the rate may be too low. Its calculated uptake is at least tenfold faster on Ru(0001) by all 3 methods. Its binding on nitrided HfO₂ has these doubts. D3's coefficients for Ru switch near these structures, by a step of about 0.11 eV for each such atom, so HSE06-D3(BJ)'s values are less sure. Its reaction on nitrided HfO₂ has these doubts. Another proposed path, which might be lower, came to nothing in DFT.", "rev-vdW-DF2": 15.6, "optB88-vdW": 12.4}, {"member": "Ru(tmm)(CO)₃ [tricarbonyl(trimethylenemethane)ruthenium]", "note": "By r²SCAN+rVV10, on Ru(0001) the precursor binds by 4.2 eV and stays, and is assumed to be taken up at every collision, which is an upper limit, as any barrier on its way in is left out. On Ru(0001) its bound state already has a bond far longer than in the gas, and so is partly reacted. On nitrided HfO₂ the precursor is taken up by reacting (Ru(tmm)(CO)₃ → Ru(tmm)(CO)₂* + CO), at about 10^-10 s⁻¹, or at about 10^-9 s⁻¹ if the product of another path (N–H* + Ru(tmm)(CO)₃ → N–Ru(CO)₃(tmm·H)*), which can fall back, is used up at once. On nitrided HfO₂ that reaction may have an easier way than the one that is given, so the rate may be too low. On nitrided HfO₂ a reaction whose path wasn't found could be faster. Its calculated uptake is at least tenfold faster on Ru(0001) by all 3 methods. Its binding on Ru(0001) has these doubts. The bound molecule has a bond far longer than in the gas (Ru–C, by 61%), so it's only loosely called whole. Its binding, and the barriers that count from it, are those of a molecule that has already opened or partly come apart. Its binding on nitrided HfO₂ has these doubts. The search for poses also met a reacted state (Ru(tmm)(CO)₃ → RuC₇H₆O₃(NH₂)*, with what it took from the face in brackets) at about -0.9 eV in r²SCAN+rVV10, below the bound molecule and every product on the surface that is given. No path to it is given, so the molecule may be held more firmly than these values and rates suggest. Its reaction on nitrided HfO₂ has these doubts. A path with a saddle 0.24 eV lower was passed over, for its poorer product or its other stages.", "optB88-vdW": 13.1}, {"member": "RuO₄ [ruthenium tetroxide]", "note": "By r²SCAN+rVV10, on Ru(0001) the precursor binds by 4.8 eV and stays, and is assumed to be taken up at every collision, which is an upper limit, as any barrier on its way in is left out. On nitrided HfO₂ the precursor is taken up by reacting (N–H* + RuO₄ → N–RuO₃(OH)*, with one of the face's N pulled off it and onto the Ru in the product's settled form), at about 10^-4 s⁻¹. On nitrided HfO₂ the uptake leaves out one more reaction, which has no sound top, and is probably slower. Its calculated uptake is at least tenfold faster on Ru(0001) by all 3 methods. Its binding on Ru(0001) has these doubts. The search for poses also met a reacted state (RuO₄ → RuO₂* + O* + O*) at about -6.7 eV in r²SCAN+rVV10, below the bound molecule and every product on the surface that is given. No path to it is given, so the molecule may be held more firmly than these values and rates suggest. One of its paths starts from a minimum at about -5.3 eV in r²SCAN+rVV10, which lies below the bound molecule but wasn't counted as whole. A molecule that settles there is held more firmly, and may face higher barriers, than is given. Its binding on nitrided HfO₂ has these doubts. The face has rearranged under the bound molecule, in that 1 of its Hf–N bonds parted. The binding includes that, and no barrier to it was searched for. Its reaction on nitrided HfO₂ has these doubts. Its reaction energy is that of a lower form of the product, to which no way was calculated.", "r²SCAN+rVV10": 8.6, "rev-vdW-DF2": 11.5, "optB88-vdW": 9.8}]}, {"quantity": "the precursor's binding energy on the first clean surface less that on the second, in eV, which is negative where the first binds it more strongly", "methods_and_checks": ["Plane-wave PAW DFT, on periodic slabs. Learned potentials quenched any glass and proposed the poses and paths, and r²SCAN+rVV10 refined the lowest, so it gives the structures, bond lengths and charges. The other functionals' energies are single points on those structures, with hybrids only where the slab has a gap. A lower pose or path may exist, and only a few sorts of first reaction were searched. This method's transition states missed our check against measurements: r²SCAN+rVV10 put 18 of 19, mostly of small molecules on silicon and metals, lower against the gas than experiments do, and was off by 0.38 eV on average (76% of their mean size, or 3.7 decades in a rate at 250 °C), and rev-vdW-DF2 by 0.30 eV (59%). A second check judged r²SCAN+rVV10's mean errors by pass marks that we fixed beforehand. Its measurements are mostly of small molecules, and its desorptions mostly of weakly bound ones, near 200 K. The 55 free-energy barriers to desorption from metals were 22% off, mostly too high, which passes, but is no better than guessing one value for all (rev-vdW-DF2 was 30% off, mostly too low, and misses). Without Au and Ag r²SCAN+rVV10's error is 32%, which would miss. The 31 on bare oxides and graphite were 18% off, which passes (rev-vdW-DF2 was 29% off, and misses). The 20 prefactors of desorption were 1.5 decades off, mostly too high, which only just passes, but is no better than guessing one value for all. The 16 free-energy barriers to a first reaction on metals were 26% off, mostly too low, which misses (rev-vdW-DF2 was 26% off, mostly too low, and misses). The 14 free-energy barriers to a layer's decomposition on metals were 51% off, mostly too high, which misses, and is no better than guessing one value for all (rev-vdW-DF2 was 50% off, and misses). The worst was four times too high, in a perfect layer that left its fragments no free site, and 3 more layers gave no value. The 10 chances that a precursor reacts at a collision were 4.2 decades off, too high in 8, which misses, and is no better than guessing one value for all (rev-vdW-DF2 was 4.0 decades off, too high in 8, and misses). About half of those references are our estimates from the dose that saturates a face, whereas the calculation is for its best site. The 12 chances that H₂ or CH₄ reacts at a collision with a metal were 1.6 decades off, too high in 12, which passes (rev-vdW-DF2 was 1.0 decades off, too high in 10, and passes). The 43 full layers' densities were 27% off, which misses. On metals the outcome was right for 42 of 43 molecules that react on heating, and 18 of 27 that leave whole, which misses. Another 5 of its slowest cases hadn't ended. No rate was checked for a precursor of Mo, Ru or Hf, on a native oxide, or for any precursor on a layer. These are calculated steps on ideal slabs, and no forecast of whether or where a film grows, even where the methods agree. A rule that we built on such steps called 22 of 50 published cases of selective deposition rightly (44%), where always saying “no selectivity” gets 25."], "members": [{"member": "Ru(EtCp)₂ [bis(ethylcyclopentadienyl)ruthenium]", "note": "Its binding on Ru(0001) has these doubts. The bound molecule comes within 2.3 Å of its periodic image, so its energy includes that contact. The bound molecule has a bond far longer than in the gas (Ru–C, by 114%), so it's only loosely called whole. Its binding, and the barriers that count from it, are those of a molecule that has already opened or partly come apart. Its binding on nitrided HfO₂ has these doubts. The bound molecule comes within 2.9 Å of its periodic image, so its energy includes that contact.", "r²SCAN+rVV10": -2.16, "rev-vdW-DF2": -1.89, "optB88-vdW": -1.5}, {"member": "Ru(dmbd)(CO)₃ [tricarbonyl(2,3-dimethylbutadiene)ruthenium]", "note": "Its binding on nitrided HfO₂ has these doubts. D3's coefficients for Ru switch near these structures, by a step of about 0.11 eV for each such atom, so HSE06-D3(BJ)'s values are less sure.", "r²SCAN+rVV10": -3.25, "rev-vdW-DF2": -2.84, "optB88-vdW": -2.27}, {"member": "Ru(tmm)(CO)₃ [tricarbonyl(trimethylenemethane)ruthenium]", "note": "Its binding on Ru(0001) has these doubts. The bound molecule has a bond far longer than in the gas (Ru–C, by 61%), so it's only loosely called whole. Its binding, and the barriers that count from it, are those of a molecule that has already opened or partly come apart. Its binding on nitrided HfO₂ has these doubts. The search for poses also met a reacted state (Ru(tmm)(CO)₃ → RuC₇H₆O₃(NH₂)*, with what it took from the face in brackets) at about -0.9 eV in r²SCAN+rVV10, below the bound molecule and every product on the surface that is given. No path to it is given, so the molecule may be held more firmly than these values and rates suggest.", "r²SCAN+rVV10": -3.49, "rev-vdW-DF2": -3.06, "optB88-vdW": -2.5}, {"member": "RuO₄ [ruthenium tetroxide]", "note": "Its binding on Ru(0001) has these doubts. The search for poses also met a reacted state (RuO₄ → RuO₂* + O* + O*) at about -6.7 eV in r²SCAN+rVV10, below the bound molecule and every product on the surface that is given. No path to it is given, so the molecule may be held more firmly than these values and rates suggest. One of its paths starts from a minimum at about -5.3 eV in r²SCAN+rVV10, which lies below the bound molecule but wasn't counted as whole. A molecule that settles there is held more firmly, and may face higher barriers, than is given. Its binding on nitrided HfO₂ has these doubts. The face has rearranged under the bound molecule, in that 1 of its Hf–N bonds parted. The binding includes that, and no barrier to it was searched for.", "r²SCAN+rVV10": -3.82, "rev-vdW-DF2": -3.41, "optB88-vdW": -3.29}], "agreement": {"margin": 0.05, "all methods": {"on_each_member's_sign": {"agree": 4, "disagree": 0}, "on_each_pair's_order": {"agree": 6, "disagree": 0}}, "rev-vdW-DF2 against r²SCAN+rVV10": {"on_each_member's_sign": {"agree": 4, "disagree": 0}, "on_each_pair's_order": {"agree": 6, "disagree": 0}, "mean_difference": 0.38, "mean_absolute_difference_as_percent_of_the_mean_size": 11.9, "mean_absolute_difference_in_changes_between_members_as_percent_of_their_mean_size": 9.2}, "optB88-vdW against r²SCAN+rVV10": {"on_each_member's_sign": {"agree": 4, "disagree": 0}, "on_each_pair's_order": {"agree": 6, "disagree": 0}, "mean_difference": 0.79, "mean_absolute_difference_as_percent_of_the_mean_size": 24.8, "mean_absolute_difference_in_changes_between_members_as_percent_of_their_mean_size": 32.6}}}]}